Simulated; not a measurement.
{"formula": "C20H14N2O8", "space_group": "P-1", "property": "relaxed structure and formation energy", "method": {"name": "r²SCAN+rVV10", "program": "dft", "known_error": "On molecular and organic crystals with hydrogen in our tests, none with a Hubbard U, it put 14 formation energies 0.1 eV per atom below their measured enthalpies, and made volumes 5% too small, on average. Its competing phases and elements may have used any of our builds. Put on one zero, their energies agreed within 0.13 meV per atom in nine of ten, but about one magnetic run in fifty ended in another state."}, "notes": ["The hull is built from a list of measured and predicted phases of these elements, in the same method. Most of those were relaxed by a learned potential and then loosely by DFT, which in a few left the potential's cell as it was.", "The formation energy leaves out zero-point energy, which matters with so much hydrogen, and in our tests those of compounds rich in N–H bonds lay 0.06 to 0.19 eV per atom below their measured enthalpies.", "The cohesive energy is relative to free atoms, and not to free molecules.", "An organic compound can lie far above the hull and still keep, since its bonds change only over high barriers.", "The groups are judged by their atoms' distances, and leave out bonds to metals.", "A label such as C1 counts that element's sites, in the structure's order.", "The formation energy is relative to graphite, H₂ molecules, O₂ molecules and N₂ molecules.", "Our list of phases has no other structure of this formula, so none was compared."], "caution": "Some of these results are doubtful; see the notes after them.", "structure": {"cell": {"a": 3.629, "b": 10.012, "c": 12.196, "alpha": 67.95, "beta": 83.53, "gamma": 84.18}, "sites": [["C", "2i", 0.034, 0.2123, 0.2861], ["C", "2i", 0.0462, 0.659, 0.321], ["C", "2i", 0.0966, 0.9774, 0.4589], ["C", "2i", 0.1134, 0.7295, 0.1888], ["C", "2i", 0.1142, 0.29, 0.1677], ["C", "2i", 0.1684, 0.0673, 0.3347], ["C", "2i", 0.2879, 0.5373, 0.3171], ["C", "2i", 0.3677, 0.6018, 0.1907], ["C", "2i", 0.3788, 0.0071, 0.2588], ["C", "2i", 0.4502, 0.0898, 0.1403], ["H", "2i", 0.015, 0.4016, 0.1253], ["H", "2i", 0.1345, 0.7344, 0.6615], ["H", "2i", 0.2092, 0.8664, 0.4832], ["H", "2i", 0.2754, 0.3869, 0.4774], ["H", "2i", 0.3796, 0.2961, 0.0092], ["H", "2i", 0.3846, 0.9501, 0.9219], ["H", "2i", 0.4926, 0.8962, 0.2929], ["O", "2i", 0.005, 0.8409, 0.1117], ["O", "2i", 0.1418, 0.3043, 0.6015], ["O", "2i", 0.4095, 0.4147, 0.3936], ["O", "2i", 0.4344, 0.4323, 0.8861], ["N", "2i", 0.3186, 0.2281, 0.0985]], "relaxed_in": "r²SCAN+rVV10", "before_relaxation": {"source": "a measured one from the Crystallography Open Database", "space_group": "P-1", "cell": {"a": 3.775, "b": 10.261, "c": 12.294, "alpha": 67.26, "beta": 82.16, "gamma": 81.56}, "sites": [["C", "2i", 0.0323, 0.2124, 0.287], ["C", "2i", 0.0406, 0.6581, 0.3205], ["C", "2i", 0.0877, 0.9781, 0.4589], ["C", "2i", 0.1131, 0.73, 0.1891], ["C", "2i", 0.1163, 0.2907, 0.1699], ["C", "2i", 0.1663, 0.0689, 0.3342], ["C", "2i", 0.2828, 0.539, 0.3152], ["C", "2i", 0.3653, 0.6031, 0.1905], ["C", "2i", 0.3795, 0.0109, 0.2587], ["C", "2i", 0.4565, 0.0941, 0.1415], ["H", "2i", 0.025, 0.391, 0.1318], ["H", "2i", 0.12, 0.744, 0.6648], ["H", "2i", 0.182, 0.878, 0.4786], ["H", "2i", 0.278, 0.398, 0.472], ["H", "2i", 0.383, 0.299, 0.015], ["H", "2i", 0.385, 0.94, 0.9155], ["H", "2i", 0.481, 0.912, 0.2933], ["O", "2i", 0.0093, 0.8412, 0.1128], ["O", "2i", 0.1499, 0.3071, 0.6023], ["O", "2i", 0.4025, 0.415, 0.3915], ["O", "2i", 0.4363, 0.4298, 0.8865], ["N", "2i", 0.3245, 0.2314, 0.1004]]}}, "values": {"formation_energy_eV_per_atom": -0.289, "energy_above_hull_meV_per_atom": 295, "cohesive_energy_eV_per_atom": 5.27, "band_gap_eV": 1.16, "gap_is_direct": true, "least_direct_gap_eV": 1.16, "density_g_per_cm3": 1.67, "volume_Å3_per_atom": 9.26, "magnetic_order": "none", "covalent_groups_of_non_metals_per_formula_unit": {"C12H12N2": 1, "C4HO4": 2}, "dimensions_of_bonding": 0, "is_polar": false, "nearest_neighbours_Å": {"H–O": 1.03, "H–N": 1.06, "C–H": 1.08, "C–O": 1.22, "C–C": 1.35}, "neighbours": {"C1, C3 and C9": "1 H at 1.08 to 1.09 Å and 2 C at 1.35 to 1.45 Å (C–C–C 119 to 125°)", "C2, C4, C7 and C8": "1 O at 1.22 to 1.30 Å and 2 C at 1.44 to 1.50 Å", "C5 and C10": "1 H at 1.08 Å, 1 N at 1.34 Å and 1 C at 1.37 to 1.38 Å (N–C–C 120°)", "C6": "3 C (2 at 1.40 and 1 at 1.45 Å)", "H1, H2, H3, H6 and H7": "1 C at 1.08 to 1.09 Å", "H4": "1 O at 1.03 Å, facing 1 O at 1.48 Å (O–H···O 163°)", "H5": "1 N at 1.06 Å, facing 1 O at 1.61 Å (N–H···O 165°)", "O1, O2 and O4": "1 C at 1.22 to 1.25 Å", "O3": "1 H at 1.03 Å and 1 C at 1.30 Å", "N": "1 H at 1.06 Å and 2 C at 1.34 Å (C–N–C 122°)"}, "lowest_mixture_of_other_formulas": [{"formula": "NH4HCO3", "space_group": "Pccn", "share_of_atoms": 0.455, "formation_energy_eV_per_atom": -0.965, "structure_is_from": "the Materials Project"}, {"formula": "C", "share_of_atoms": 0.409}, {"formula": "H2O", "space_group": "R-3", "share_of_atoms": 0.136, "formation_energy_eV_per_atom": -1.067, "structure_is_from": "the Materials Project"}], "energy_above_that_mixture_meV_per_atom": 295}, "measured": ["Measured at an unlisted temperature: a = 3.775 Å, b = 10.261 Å, c = 12.294 Å, α = 67.26°, β = 82.16° and γ = 81.56° (Zaman et al., Acta Crystallographica C, 2001; COD 2011969). The relaxed volume is 5.9% smaller. In the measured cell, the relaxed fractional coordinates put every atom but H within 0.06 Å of its measured place, and every H within 0.17 Å. A measured place of H is often rough, above all where it was found with X-rays, which hardly see H and put it too near the atom that it is bonded to.", "Measured: volume 9.84 Å³/atom (296 K, diffraction)."], "notes_on_the_results": {"notes": ["DFT reaches this structure both by itself and after a learned potential has taken the relaxation's first steps. No distortion of lower symmetry was looked for, except any that an order of spins or orbitals brings, so the crystal may be unstable against one.", "Its volume ends 6% smaller than in the measured structure from which it began. The calculation leaves out thermal and zero-point expansion.", "The strongest bonds, judged by their lengths, form separate C₁₂H₁₂N₂ and C₄HO₄ groups, and the shortest contact between those is H–O at 1.48 Å. That joins two of one kind of part, and not parts of different kinds. Between atoms other than H it is O–O at 2.48 Å.", "No moments survive from a start with parallel spins.", "The band gap is direct, at the zone-boundary point k = (0.5, 0, 0.5). Here k is in the reciprocal axes of the conventional cell.", "In our tests on crystals of molecules, so narrow a gap in r²SCAN+rVV10 was typically 25 to 40% narrower than HSE06's, which may itself be too narrow."]}, "run_times": {"relaxation_and_ground_state": ["The learned potential PET-MAD, first guess at the structure, which DFT may not use (44 atoms): 25 s on 4 vCPUs (Intel Xeon).", "r²SCAN+rVV10 single point, 2 runs (44 atoms, spin-polarised): 11 s (24 k-points) and 11 s (30 k-points) on 16 vCPUs (AMD EPYC).", "r²SCAN+rVV10 relaxation, 4 runs (44 atoms): from 12 s (48 k-points, 2 steps) to 45 s (48 k-points, 16 steps) on 16 vCPUs (AMD EPYC), summing to 1.7 min.", "r²SCAN+rVV10 single point with band energies, 3 runs (44 atoms, 32 k-points): from 6 s (bands at 15 k-points) to 14 s (bands at 106 k-points) on 16 vCPUs (AMD EPYC), summing to 30 s.", "Together these used 42 vCPU-minutes."]}}